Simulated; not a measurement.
{"title": "BH₃(g) → BH₂* + H*, at the two atoms of one dimer (bare Si and bare Si) on Si(001)-2×1, with one As atom just under the site", "sort": "dissociative adsorption", "process": "epitaxy on Si from the vapour, or its doping, pretreatment or contamination", "equation": "BH₃(g) → BH₂* + H*", "surface": "Si(001)-2×1, with one As atom just under the site: rows of dimers, eight to a cell. It is clean. The site is the two atoms of one dimer (Si and Si), which are bare. In the equation, * marks a group on the surface.", "molecules": ["borane"], "series": [{"series": "dissociative adsorption, as a guest atom changes (reaction: BH₃(g) → BH₂* + H*; crystal: Si; face: (001)-2×1; cover of the other sites: none; at the two atoms of one dimer (bare Si and bare Si))", "what_changes": "a guest atom", "here": "with one As atom just under the site"}, {"series": "dissociative adsorption, as the reaction changes (crystal: Si; face: (001)-2×1; cover of the other sites: none; a guest atom: with one As atom just under the site; at the two atoms of one dimer (bare Si and bare Si))", "what_changes": "the reaction", "here": "BH₃(g) → BH₂* + H*"}], "method": {"slab": "The slab has 7 atomic layers, and was built at the bulk's r²SCAN+rVV10 lattice constants. Its lowest two layers are held, as is the underside's ending of H. The top's reconstruction and cover were chosen, and weren't tested against others. For this record DFT relaxed all but the 64 held atoms of the slab's 144 (Si₁₁₁AsH₃₂), in a periodic cell of 15.37 by 15.37 Å at 90° (2.36 nm²) that is 25 Å high.", "dft": "Plane-wave PAW DFT in our DFT code, with a cutoff of 510 eV (around which the plane waves fade out), the single k-point (0.25, 0.25), Gaussian smearing of 0.02 eV and a dipole correction. Each gas is one molecule in a box, at the same cutoff. Structures were converged on r²SCAN+rVV10's own forces, to 0.03 eV/Å unless a doubt says otherwise, by our optimiser, in which a learned potential only chooses the next point. Each energy is then a single point with a search for lower electronic states, magnetic ones included. The values in HSE06-D3(BJ), rev-vdW-DF2 and RPBE are such single points on r²SCAN+rVV10's structures, and not those methods' own minima or saddles. RPBE has no dispersion term, so can put a state that dispersion binds, as it does a large adsorbed molecule, far too high.", "search": "Paths were searched with the potential PET-MAD (PET-MAD-S 1.6, learned from r²SCAN without spin), with D3(BJ) added. From 2 choices of reacting atoms it relaxed 215 poses with the bonds half made, tried to climb from 25 of them to saddles, and drove the bonds from 20 other starts, and found 20 paths, repeats included. Some of those tries were on this slab with its other bare atoms of group IV capped by H, since the potential can let them catch the fragments. A saddle from there was only a first guess on the bare slab. 3 of the lowest paths were then tried in DFT. The record gives one that runs downhill from the gas if there is one, and otherwise the lowest, preferring those without side reactions. Each saddle has a negative curvature in DFT, and was followed down on both sides. A lower path, or another reaction altogether, may exist. Any barrier between the gas and the path's start wasn't searched for in DFT. For the product, DFT also began from a like step's form, with this step's elements put in and relaxed on a learned potential.", "zero_point_terms": "They are harmonic, from the vibrations of 10 atoms at and around the reacting bonds, with all the others held. Each is for r²SCAN+rVV10's own states, and needn't suit a method whose value is between others.", "warnings": "The optimiser's points go through the program's interface for dynamics, which can warn of a trajectory's energy whenever the search jumps to an unrelated structure. A real change of electronic state at a given structure shows against its single point, and is then listed as a doubt."}, "known_errors": ["This sort of step missed our check against measurements. Against 3 measured activation energies of hydrides' and HCl's sticking on Si(001) and Ge(001), with zero-point terms added and the lowest of our mechanisms for each, r²SCAN+rVV10 was off by 0.33 eV on average (98% of their mean size), and too low in each. On the same structures the error was 0.26 eV (77%) in HSE06-D3(BJ), 0.21 eV (62%) in rev-vdW-DF2, 0.19 eV (57%) in RPBE. An apparent activation energy of sticking is only a rough measure of the saddle's energy from the gas.", "In 94 random steps of this kind, a second search with two to four times the tries found a path more than 0.1 eV lower, or one with no barrier, in 6, where barriers averaged 1.0 eV. Six slower ones hadn't ended, and neither search can find a mechanism that wasn't among its routes.", "On our structures, mostly of non-metals, VASP's single points repeated 133 of r²SCAN+rVV10's barriers to 0.008 eV on average (1% of their mean size), and 159 reaction energies to 0.012 eV (1%). A finer k-mesh moved such values by under 0.01 eV on average (under 1%), and by 0.17 eV at most.", "Energies are electronic ones, extrapolated to no smearing, with no zero-point, thermal or entropy terms and no spin–orbit coupling. They hold for this slab and coverage, and the slab's size wasn't varied for this case."], "doubts": ["Some of these results are doubtful; see the notes after them."], "reacting_bonds": {"site_and_mechanism": "BH₂ goes to a surface Si atom and H to the other", "bonds_to_form": ["B145–Si11", "H146–Si12"], "bonds_to_break": ["B145–H146"]}, "outcome": "One saddle was found on the path.", "values": [{"quantity": "barrier", "definition": "The energy of the saddle less that of the path's start.", "eV": {"r²SCAN+rVV10": 0.15, "HSE06-D3(BJ)": 0.21, "rev-vdW-DF2": 0.08, "RPBE": 0.11}, "agreement": "The slab's 3 methods with dispersion span 0.13 eV, or 87% of r²SCAN+rVV10's value.", "zero_point_term_to_add_eV": {"r²SCAN+rVV10": -0.05}}, {"quantity": "saddle's energy from the gas", "definition": "The energy of the saddle less that of the reactants apart. It's negative where the saddle lies below the gas's level.", "eV": {"r²SCAN+rVV10": -1.9, "HSE06-D3(BJ)": -1.83, "rev-vdW-DF2": -1.68, "RPBE": -1.34}, "agreement": "The slab's 3 methods with dispersion agree on the sign, and span 0.22 eV, or 12% of r²SCAN+rVV10's value. RPBE, without dispersion, has the same sign as r²SCAN+rVV10.", "zero_point_term_to_add_eV": {"r²SCAN+rVV10": 0.06}}, {"quantity": "reverse barrier", "definition": "The energy of the saddle less that of the path's end.", "eV": {"r²SCAN+rVV10": 0.05, "HSE06-D3(BJ)": 0.01, "rev-vdW-DF2": 0.06, "RPBE": 0.08}, "agreement": "The slab's 3 methods with dispersion span 0.05 eV.", "zero_point_term_to_add_eV": {"r²SCAN+rVV10": -0.01}}, {"quantity": "adsorption energy", "definition": "The energy of the path's start less that of the reactants apart. It's negative where the gas binds. In that state Si11–B145 formed already, though none of the step's bonds has parted. Only places near the reacting sites were searched.", "eV": {"r²SCAN+rVV10": -2.05, "HSE06-D3(BJ)": -2.04, "rev-vdW-DF2": -1.75, "RPBE": -1.46}, "agreement": "The slab's 3 methods with dispersion agree on the sign, and span 0.30 eV, or 15% of r²SCAN+rVV10's value. RPBE, without dispersion, has the same sign as r²SCAN+rVV10.", "zero_point_term_to_add_eV": {"r²SCAN+rVV10": 0.11}}, {"quantity": "reaction energy", "definition": "The energy of the path's end less that of the reactants apart. It's negative where the step releases energy. The product is the minimum in which this path ends, and may not be the lowest.", "eV": {"r²SCAN+rVV10": -1.95, "HSE06-D3(BJ)": -1.83, "rev-vdW-DF2": -1.73, "RPBE": -1.42}, "agreement": "The slab's 3 methods with dispersion agree on the sign, and span 0.22 eV, or 11% of r²SCAN+rVV10's value. RPBE, without dispersion, has the same sign as r²SCAN+rVV10.", "zero_point_term_to_add_eV": {"r²SCAN+rVV10": 0.07}}, {"quantity": "reaction energy to the lowest product found", "definition": "The same equation's energy, to the lowest product found, which DFT relaxed from a form that this or a like step had reached. This case's series take this value. Its route or site, before it relaxed: BH₂ goes to a surface Si atom and H to the other. In it Si11 is bonded to B145, As23, Si12 and Si27; Si12 is bonded to H146, Si24, Si28 and Si11; B145 is bonded to H148, H147, Si11 and Si7; H146 is bonded to Si12.", "eV": {"r²SCAN+rVV10": -2.58, "HSE06-D3(BJ)": -2.53, "rev-vdW-DF2": -2.25, "RPBE": -1.94}, "agreement": "The slab's 3 methods with dispersion agree on the sign, and span 0.33 eV, or 13% of r²SCAN+rVV10's value. RPBE, without dispersion, has the same sign as r²SCAN+rVV10."}], "rate_constants": {"about": "log₁₀ of rates in s⁻¹ over one saddle at one site, by harmonic transition-state theory. Each takes its method's energies, and r²SCAN+rVV10's quantum vibrations of the atoms that the zero-point terms cover, with those under 50 cm⁻¹ raised to that. The spread is that of the methods with dispersion. It isn't the whole error, since tunnelling, other paths, anharmonic motion and the other atoms' entropy are left out. None is given where a barrier is too low for the theory, or from a molecule that the method binds by under 3kT. They haven't been checked against measurements, and aren't rates of growth or etching.", "tables": [{"of": "From the path's start over the saddle. The molecule can desorb instead, so this doesn't rank gases by how readily they react.", "rates": [{"celsius": 400, "log10_per_second": {"r²SCAN+rVV10": 12.1, "HSE06-D3(BJ)": 11.7, "rev-vdW-DF2": null, "RPBE": null}}, {"celsius": 600, "log10_per_second": {"r²SCAN+rVV10": null, "HSE06-D3(BJ)": 12.1, "rev-vdW-DF2": null, "RPBE": null}}, {"celsius": 800, "log10_per_second": {"r²SCAN+rVV10": null, "HSE06-D3(BJ)": 12.3, "rev-vdW-DF2": null, "RPBE": null}}, {"celsius": 1000, "log10_per_second": {"r²SCAN+rVV10": null, "HSE06-D3(BJ)": 12.4, "rev-vdW-DF2": null, "RPBE": null}}]}, {"of": "Backwards from the path's end over the saddle.", "rates": [{"celsius": 400, "log10_per_second": {"r²SCAN+rVV10": 11.8, "HSE06-D3(BJ)": null, "rev-vdW-DF2": 11.8, "RPBE": 11.6}}, {"celsius": 600, "log10_per_second": {"r²SCAN+rVV10": 11.9, "HSE06-D3(BJ)": null, "rev-vdW-DF2": 11.9, "RPBE": 11.7}}, {"celsius": 800, "log10_per_second": {"r²SCAN+rVV10": 11.9, "HSE06-D3(BJ)": null, "rev-vdW-DF2": 11.9, "RPBE": 11.8}}, {"celsius": 1000, "log10_per_second": {"r²SCAN+rVV10": 12.0, "HSE06-D3(BJ)": null, "rev-vdW-DF2": 12.0, "RPBE": 11.9}}]}]}, "notes": ["HSE06-D3(BJ)'s values are less sure, since the program warned of the surface before the step, the path's start, the saddle and the path's end (dispersion reference change, gap may close)."], "states": {"about": "All of these are r²SCAN+rVV10's, unless a key names another method. An atom's number is its place in the cell, and a bonded neighbour is any atom within about 1.3 times the sum of the covalent radii, which at a saddle can be a mere contact. Energies count from the surface before the step, with any arriving gas far away. An imaginary wavenumber is from DFT's curvature along a direction that the optimiser's model gave, so its size is a lower limit. Stiff vibrations are the harmonic ones above 1300 cm⁻¹, of the atoms around the reacting bonds alone. Bader's charges are left out where their basins were doubtful, and on a slab with covalent bonds between like atoms, where their signs can mislead. Löwdin's are on another scale, and are too positive by the electrons that their orbitals miss, as their mean shows. Atoms' moments are Hirshfeld's. A slab's gap and edges are those of the whole thin slab at its k-points, surface states and underside included, so they aren't the material's own. Those points omit Γ, so they can overstate even the slab's gap, and serve only to compare states. Where a molecule has no bound empty level, its LUMO is a state of its box. The dipole is the whole cell's, and is positive where its positive end is on top.", "in_order": [{"state": "the surface before the step", "is": "a minimum", "bonded_neighbours_Å": {"Si11": "Si12 2.37, Si27 2.41, As23 2.50", "Si12": "Si28 2.31, Si24 2.32, Si11 2.37"}, "loewdin_charges_e": {"Si11": -0.08, "Si12": 0.15, "mean of all atoms": 0.04}, "moments_muB": {"cell": 1.0, "Si12": 0.25, "Si7": 0.12, "Si15": 0.11}, "gap_eV": {"r²SCAN+rVV10": 0.23, "HSE06-D3(BJ)": 0.38}, "band_edges_from_the_vacuum_eV": {"r²SCAN+rVV10": {"highest_filled": -4.98, "lowest_empty": -4.75}, "HSE06-D3(BJ)": {"highest_filled": -4.93, "lowest_empty": -4.55}}, "dipole_e_Å": -0.38}, {"state": "the arriving gas", "is": "a molecule of BH₃", "lengths_Å": {"B145–H146": 1.19}, "stiff_vibrations_per_cm": [2560, 2691, 2692], "bonded_neighbours_Å": {"B145": "H147 1.19, H148 1.19, H146 1.19", "H146": "B145 1.19"}, "loewdin_charges_e": {"B145": 0.02, "H146": 0.06, "mean of all atoms": 0.05}, "homo_lumo_gap_eV": {"r²SCAN+rVV10": 6.27, "HSE06-D3(BJ)": 7.17}}, {"state": "the path's start", "is": "a minimum", "energy_eV": -2.05, "lengths_Å": {"B145–Si11": 2.02, "H146–Si12": 1.61, "B145–H146": 1.42}, "stiff_vibrations_per_cm": [1317, 1704, 2533, 2628], "bonded_neighbours_Å": {"Si11": "B145 2.02, Si27 2.34, Si12 2.36, As23 2.40", "Si12": "H146 1.61, B145 2.31, Si24 2.35, Si28 2.35, Si11 2.36", "B145": "H148 1.20, H147 1.20, H146 1.42, Si11 2.02, Si12 2.31", "H146": "B145 1.42, Si12 1.61"}, "loewdin_charges_e": {"Si11": 0.22, "Si12": 0.29, "B145": -0.47, "H146": 0.09, "mean of all atoms": 0.04}, "moments_muB": {"cell": 1.0, "Si7": 0.57}, "gap_eV": {"r²SCAN+rVV10": 0.43, "HSE06-D3(BJ)": 0.77}, "dipole_e_Å": -0.45, "other_bonds_since_the_reactants": "Si12–B145 formed"}, {"state": "the saddle", "is": "a saddle", "energy_eV": -1.9, "lengths_Å": {"B145–Si11": 1.96, "H146–Si12": 1.53, "B145–H146": 1.93}, "angles_deg": {"H146–B145–Si11": 101, "B145–H146–Si12": 92}, "imaginary_wavenumber_per_cm": 277, "stiff_vibrations_per_cm": [2008, 2565, 2667], "bonded_neighbours_Å": {"Si11": "B145 1.96, Si27 2.34, Si12 2.41, As23 2.41", "Si12": "H146 1.53, Si24 2.35, Si28 2.35, Si11 2.41, B145 2.51", "B145": "H148 1.19, H147 1.19, Si11 1.96, Si12 2.51", "H146": "Si12 1.53"}, "loewdin_charges_e": {"Si11": 0.25, "Si12": 0.21, "B145": -0.34, "H146": 0.02, "mean of all atoms": 0.04}, "moments_muB": {"cell": 1.0, "Si7": 0.24, "Si4": 0.13}, "gap_eV": {"r²SCAN+rVV10": 0.13, "HSE06-D3(BJ)": 0.22}, "dipole_e_Å": -0.38}, {"state": "the path's end", "is": "a minimum", "energy_eV": -1.95, "lengths_Å": {"B145–Si11": 1.95, "H146–Si12": 1.5, "B145–H146": 2.86}, "stiff_vibrations_per_cm": [2139, 2574, 2672], "bonded_neighbours_Å": {"Si11": "B145 1.95, Si27 2.35, Si12 2.44, As23 2.42", "Si12": "H146 1.50, Si24 2.36, Si28 2.36, Si11 2.44", "B145": "H148 1.19, H147 1.19, Si11 1.95", "H146": "Si12 1.50"}, "loewdin_charges_e": {"Si11": 0.26, "Si12": 0.17, "B145": -0.21, "H146": -0.03, "mean of all atoms": 0.04}, "moments_muB": {"cell": 1.0, "Si4": 0.14, "Si7": 0.12}, "gap_eV": {"r²SCAN+rVV10": 0.11, "HSE06-D3(BJ)": 0.16}, "dipole_e_Å": -0.34}]}, "structures": {"about": "Positions in Å of the reacting groups and the atoms that hold them, with the vacuum along +z. The slab is periodic in its plane, so two bonded atoms may be printed a cell apart. The minima and saddles are r²SCAN+rVV10's.", "the path's start": "Si11 8.40 7.69 14.95; Si12 10.74 7.67 14.73; As23 7.83 5.71 13.73; Si24 11.40 5.62 13.81; Si27 7.79 9.59 13.74; Si28 11.40 9.73 13.81; B145 9.48 7.57 16.65; H146 10.86 7.62 16.33; H147 9.48 6.49 17.17; H148 9.44 8.57 17.31", "the saddle": "Si11 8.42 7.71 14.96; Si12 10.83 7.68 14.85; As23 7.82 5.75 13.71; Si24 11.41 5.67 13.78; Si27 7.79 9.60 13.73; Si28 11.40 9.71 13.80; B145 9.20 7.56 16.75; H146 11.09 7.63 16.35; H147 9.36 6.48 17.24; H148 9.34 8.56 17.38", "the path's end": "Si11 8.44 7.71 14.98; Si12 10.88 7.69 14.93; As23 7.82 5.76 13.70; Si24 11.42 5.70 13.78; Si27 7.79 9.59 13.73; Si28 11.41 9.68 13.79; B145 8.55 7.49 16.91; H146 11.36 7.65 16.35; H147 8.63 6.41 17.40; H148 8.71 8.47 17.59"}, "notes_on_the_results": {"doubts": ["Off the path, the search met a minimum at -2.16 eV in r²SCAN+rVV10, in which bonds have already changed (B145–H146 parted). So there may be an easier way, and no value counts from it.", "The program warned of the lowest product in HSE06-D3(BJ) (dispersion reference change)."]}, "run_times": ["relaxations with the learned potential PET-MAD and D3(BJ) (144 atoms): 66 s on 8 vCPUs (Intel Xeon).", "r²SCAN+rVV10 relaxation in our DFT code, with the learned potential PET-MAD choosing the steps, 14 runs (144 to 148 atoms): 333 to 2,497 s each on 16 vCPUs (AMD EPYC, AMD EPYC 9755, Intel Xeon, Intel Xeon 6975P-C).", "r²SCAN+rVV10 single point in our DFT code, with a search for lower electronic states, 17 runs (144 to 148 atoms): 237 to 622 s each on 16 vCPUs (AMD EPYC, AMD EPYC 9755, Intel Xeon, Intel Xeon 6975P-C).", "search for the step's paths with the learned potential PET-MAD and D3(BJ), 2 runs (148 to 162 atoms): 2,324 to 4,754 s each on 16 vCPUs (AMD EPYC, Intel Xeon).", "r²SCAN+rVV10 relaxation of a molecule in our DFT code, with the learned potential PET-MAD choosing the steps (4 atoms): 18 s on 8 vCPUs (AMD EPYC).", "r²SCAN+rVV10 single point of a molecule in our DFT code, with a search for lower electronic states (4 atoms): 20 s on 8 vCPUs (AMD EPYC).", "r²SCAN+rVV10 search for saddles and their ends in our DFT code, with the learned potential PET-MAD choosing the steps (148 atoms): 4,686 s on 16 vCPUs (AMD EPYC).", "search for the lowest product with the learned potential PET-MAD and D3(BJ) (148 atoms): 503 s on 16 vCPUs (AMD EPYC).", "rev-vdW-DF2 single point in our DFT code, with a search for lower electronic states, 3 runs (144 to 148 atoms): 125 to 226 s each on 16 vCPUs (AMD EPYC, AMD EPYC 9755).", "RPBE single point in our DFT code, with a search for lower electronic states, 3 runs (144 to 148 atoms): 85 to 220 s each on 16 vCPUs (AMD EPYC, AMD EPYC 9755).", "HSE06-D3(BJ) single point in our DFT code, with a search for lower electronic states, 2 runs (148 atoms): 22 to 24 s each on one H100.", "rev-vdW-DF2 single point of a molecule in our DFT code, with a search for lower electronic states (4 atoms): 9 s on 8 vCPUs (AMD EPYC).", "RPBE single point of a molecule in our DFT code, with a search for lower electronic states (4 atoms): 6 s on 8 vCPUs (AMD EPYC).", "HSE06-D3(BJ) single point of a molecule in our DFT code, with a search for lower electronic states (4 atoms): 12 s on 8 vCPUs (AMD EPYC).", "HSE06-D3(BJ) single point in our DFT code, with a search for lower electronic states (144 atoms): 23 s on one H200.", "rev-vdW-DF2 single points on 3 structures in our DFT code, with a search for lower electronic states (148 atoms): 781 s on 16 vCPUs (Intel Xeon).", "RPBE single points on 3 structures in our DFT code, with a search for lower electronic states (148 atoms): 462 s on 16 vCPUs (AMD EPYC).", "HSE06-D3(BJ) single points on 3 structures in our DFT code, with a search for lower electronic states (148 atoms): 75 s on one H100.", "r²SCAN+rVV10 force constants by finite differences in our DFT code, 5 runs (144 to 148 atoms): 1,179 to 2,754 s each on 16 vCPUs (AMD EPYC, Intel Xeon).", "r²SCAN+rVV10 force constants by finite differences in our DFT code (4 atoms): 39 s on 8 vCPUs (AMD EPYC)."]}